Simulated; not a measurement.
{"fragment": "H2", "formula": "H2", "covered_by": "Si*, 17 in the cell, or 16.5 a nm²", "face": "Ir(111)", "about": "Part of a network of reactions for the thermal atomic layer deposition of Ir on itself. The slab was cut from the crystal at rev-vdW-DF2's lattice (a = 3.859 Å), and is 11.1 Å thick, with its lowest 67% of atoms held. In rev-vdW-DF2's tests of this slab with Cl, CO and an adatom, a finer k-mesh than the energies' moved an energy of adsorption by up to 0.02 eV (1.0%), a wider cell (where the site was the same) by 0.05 eV (2.3%), and more held layers by 0.06 eV (2.9%), where the percentages are of those energies' mean size.", "method": "Plane-wave PAW DFT in our DFT code. rev-vdW-DF2 made the structures and vibrations, from starts that learned potentials proposed, and r²SCAN+rVV10, optB88-vdW and RPBE are single points on those structures. optB88-vdW is close kin to rev-vdW-DF2, so their agreement shows little. RPBE has no dispersion, so it binds large fragments too weakly, to the slab and to each other. A star marks what is adsorbed. Energies are electronic, with no zero-point energy unless they say so. PET-MAD ran with D3 dispersion. The slab is Ir96, with its lowest 64 atoms held, in a cell of 1.03 nm² by 30 Å, with a dipole correction. Its k-mesh is 2×2 shifted for structures and 3×3 shifted for energies, which are extrapolated from a Gaussian smearing of 0.2 eV. Each energy had a search for lower electronic states. rev-vdW-DF2's also tested for a magnet, and the other methods have spin only where it found one. In a bond or a structure the slab's atoms are marked (s) and the layer's (l), and z is from the slab's highest atom under the layer alone. Atoms count as bonded within 1.22 times the sum of their covalent radii plus 0.1 Å, and hollows of different stacking aren't told apart. Wavenumbers are with the slab held still, so by the reduced mass the stretch of a bond to one of its atoms is too low, by up to about half where that atom is much the lighter. The layer is held still too, so the stretch of a heavy atom's bond to one of its light atoms can be several times too low. The layer serves as the surface. Its atoms stay near their places in the lowest arrangement found in which all touch the slab, and none of the slab's moves by over about 1.8 Å. Each energy is taken against that layer alone. Whatever the equation names is added to the whole layer. Whether such a layer would form, or last at a process's temperature, isn't tested here.", "the_layer_alone_in_rev-vdW-DF2": {"copies_by_their_bonds": {"Si to 3 Ir": 10, "Si to 2 Ir": 3, "Si to 1 Ir": 2, "no bond to the slab": 1, "Si to 4 Ir": 1}, "contacts_of_bonding_length_between_copies": {"Si–Si": 34}}, "known_errors": ["Against 9 binding energies of H, O and small molecules on Ru, Rh and Ir, derived from measurements, the mean absolute error was 0.33 eV (29% of the mean size) in rev-vdW-DF2, 0.49 (43%) in r²SCAN+rVV10, 0.33 (29%) in optB88-vdW and 0.29 (25%) in RPBE. In rev-vdW-DF2, all of them were too strong. RPBE's error is mostly that of NH₃ and two alkanes, which it binds too weakly or not at all. In rev-vdW-DF2, 7 differences between them of over 0.2 eV (0.61 on average) were 25% off, and 100% had the right sign. So rev-vdW-DF2 missed our pass mark (0.2 eV and 25%, with differences under 50% off and 85% right in sign). Trends between faces are barely tested. No measured case had a halogen, a precursor or a large ligand, or was on Mo or a compound.", "That check is of clean faces. Among spectators only two values were checked, water's binding among O on Ru and CO's barrier to burning among O on Rh (with 0.44 of a layer, against the measured 0.5), and the mean absolute error was 0.18 eV (20% of the mean size) in rev-vdW-DF2, 0.33 (37%) in r²SCAN+rVV10, 0.18 (21%) in optB88-vdW and 0.27 (30%) in RPBE. These are too few for a pass.", "A lower arrangement may exist. A fragment that is no step's reactant has seldom had such a start.", "Of 161 random states and tops on covered faces, a search twice as long from another seed found one lower by over 0.1 eV for 29 (18%), by 1.12 eV at most, and only a higher one for 25. It found one for 1 of the 2 that had none.", "In 14 random cases with no spin in the narrower cells, VASP's r²SCAN+rVV10 gave the saddles' heights over their two ends within 0.008 eV of this program's on average (1.0% of their mean size), and 0.04 eV at worst."], "search": "The learned potential PET-MAD relaxed 40 starts, and then 16 changes to the lowest. The starts brought the free molecule down onto the layer, so a lower form may lie behind a barrier. Another learned potential relaxed the lowest again, with more starts. DFT relaxed 5 of the proposed structures.", "reaction": "H2(g) → H2*", "its_energy_eV": {"covered": {"rev-vdW-DF2": -0.11, "r²SCAN+rVV10": 0.0, "optB88-vdW": -0.18, "RPBE": -0.06, "range": "0.18 eV, of values near zero (0.18 eV without RPBE)", "signs": "too near zero to tell"}, "clean": {"rev-vdW-DF2": -0.05, "r²SCAN+rVV10": -0.06, "optB88-vdW": -0.06, "RPBE": 0.02}}, "rise_from_the_clean_face_eV": {"rev-vdW-DF2": -0.07, "r²SCAN+rVV10": 0.06, "optB88-vdW": -0.12, "RPBE": -0.08, "range": "0.18 eV, of values near zero (0.18 eV without RPBE)", "signs": "differ"}, "in_rev-vdW-DF2": {"bonded": "no bond to the slab", "bonded_on_the_clean_face": "no bond to the slab", "bonds_to_the_slab_Å": "none, and the nearest contact is 3.35 Å", "own_bonds_Å": {"H1–H2": 0.75}, "bader_charge_e": -0.01, "bader_charges_e": {"H1": -0.0, "H2": -0.01}, "work_function_eV": {"the_layer_alone": 4.68, "with_it": 4.84}, "wavenumbers_cm-1": "63 81 115 134 151 4265", "structure_Å": "H1 0.00 0.00 5.58; H2 -0.38 0.02 4.93"}, "doubts": ["Some of these results are doubtful; see the notes after them."], "notes_on_the_results": {"doubts": ["H2* moves distant atoms of the slab or the layer by up to 0.6 Å, so its energy may include a change of the face itself.", "The layer itself may not last. In rev-vdW-DF2 a structure of it in which a copy rose out of contact with the slab lay 0.70 eV lower, and was set aside."]}, "run_times": ["a search for a fragment's layers with the learned potential PET-MAD (114 atoms): 1,962 s on 16 vCPUs (AMD EPYC).", "anneals by molecular dynamics, and relaxations with a learned potential, and not DFT (113 atoms): 117 s on one shared H100.", "relaxations with a learned potential, and not DFT, 2 runs (113 to 115 atoms): 1 to 5 s each on one shared H100.", "rev-vdW-DF2 relaxation of a slab in our DFT code, 10 runs (113 to 115 atoms): 109 to 722 s each on 16 vCPUs (AMD EPYC, Intel Xeon).", "rev-vdW-DF2 single point on a slab in our DFT code, with a search for lower electronic states, 4 runs (113 to 115 atoms): 60 to 903 s each on 16 vCPUs (AMD EPYC, Intel Xeon).", "a search for a fragment's poses with the learned potential PET-MAD (115 atoms): 174 s on 16 vCPUs (AMD EPYC).", "r²SCAN+rVV10 single point on a slab in our DFT code, with a search for lower electronic states, 2 runs (113 to 115 atoms): 243 to 297 s each on 16 vCPUs (AMD EPYC).", "optB88-vdW single point on a slab in our DFT code, with a search for lower electronic states, 2 runs (113 to 115 atoms): 101 to 248 s each on 16 vCPUs (AMD EPYC, Intel Xeon).", "RPBE single point on a slab in our DFT code, with a search for lower electronic states, 2 runs (113 to 115 atoms): 75 to 80 s each on 16 vCPUs (AMD EPYC).", "rev-vdW-DF2 force constants of an adsorbate by finite differences in our DFT code (115 atoms): 376 s on 16 vCPUs (AMD EPYC)."]}